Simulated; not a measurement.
{"material": "amorphous SiO₂/largely crystalline HfO₂ with an oxide layer of 50% Sn and 50% W, at 10.9×10¹⁴ cations/cm²", "family": "thinner and thicker dipole layers between amorphous silica and largely crystalline hafnia", "design": {"dopant": "W", "codopant": "Sn", "share": 50, "cations": 12}, "added_cations_1e14_per_cm2": {"Sn": 5.44, "W": 5.44}, "method": "Learned potentials made this structure. NEP89 quenched the two films, and PET-MAD relaxed them, and then, with every mass set to 25 u, melted the middle of the stack at 5000 K, held it at 3200 K for 4.5 ps, cooled it to 1400 K in 9 ps and then to 100 K, and relaxed it. r²SCAN at 500 eV (PAW, Γ point, dipole correction) then relaxed it for up to 12 steps, towards 0.12 eV/Å. Atoms tagged 0 stayed where the potentials put them, and those tagged 2 moved as one body. The undoped stacks' and crystalline oxides' values were calculated beforehand in the DFT code, with the same PAW files. A threshold shift is the vacuum step of a blank, which is the same stack with a layer of HfO₂, less this stack's. The blank's layer has as many cations as this one. What HSE06 adds to the blank is taken from a blank with eight. No cell was tested for whether bonds still join the silica to the hafnia.", "check_against_measurements": "At this dose the method failed its check. With La, Al and Y, mean shifts from the blank were 0.37 V off, where predicting no shift gives 0.29, though the three came out in the measured order. From the stack with no layer, which wasn't the check's zero, they were 0.20 V off. The measured values were interpolated or scaled from other doses, and the other elements and quantities are unchecked at this one. No measured shift was compared for Sn. No measured shift was compared for W.", "limits": "There is no silicon channel, gate metal or fixed charge, and the layer was put at the interface by hand. The potentials have no explicit long-range electrostatics. PET-MAD's energies favour large dipoles more than r²SCAN's do, so it probably exaggerates differences between layers. The slab's free faces can set its gap. The melt's height is fixed by an assumed volume for each oxide, which the added thickness mostly repeats.", "note": "This is one small glass. Its step scatters from glass to glass by 0.6 to 1.2 V, depending on the layer, so only the mean of many is a prediction. A state's shares are as the DFT code divides it among the atoms, and another division would give other shares.", "zero_of_the_shifts": "The blank only adds HfO₂ to HfO₂, which should shift nothing, yet its vacuum step lies 0.41 ± 0.05 V from that of the stack with no layer, for an unknown cause. So the zero of these shifts is unsure by about that much, and those from the blank were mostly more negative than the measured ones.", "threshold_shift_of_all_cells_V": {"mean": -0.424, "standard_error": 0.084, "cells": 115, "mean_from_the_stack_with_no_layer": -0.031}, "left_out_of_the_mean_because": "the gap was under 0.2 eV", "r2SCAN": {"vacuum_step_hafnia_less_silica_eV": 0.389, "slab_gap_eV": 0.155, "highest_filled_state_shares": {"Si": 0.0, "O": 0.95, "Hf": 0.05, "W": 0.0, "Sn": 0.0}, "lowest_empty_state_shares": {"Si": 0.05, "O": 0.54, "Hf": 0.0, "W": 0.0, "Sn": 0.41}, "threshold_shift_V": -1.913, "largest_force_left_eV_per_angstrom": 1.082, "dopants": {"Sn": {"effective_coordination_number": 4.77, "oxygen_bond_angstrom": 2.026, "share_of_its_oxygens_on_Si": 0.4, "share_of_its_oxygens_on_Hf": 0.28}, "W": {"effective_coordination_number": 4.56, "oxygen_bond_angstrom": 1.833, "share_of_its_oxygens_on_Si": 0.07, "share_of_its_oxygens_on_Hf": 0.59}}, "Si_O_Si_bridges": 43, "oxygens_on_one_Si": 11, "O_O_bonds": 0}, "structure_from_the_learned_potentials": {"cell_angstrom": [10.5, 10.5, 32.0], "elements": "Si O O O O O O O O O Si Si O Si O O O O O Si O O Si Si Si O O Si O O O O O Si Si Si Si O O O Si O Si O O Si O Si O O O O O O O Si Si O O Si O Si Si O O Si O O O O O Si Hf Hf O Hf Hf O O O Hf O Hf O O O O O O O O O O O Hf Hf O O O O O O O O O O O Hf O O O Hf O Hf Hf O Hf O O Hf O Hf Hf O O Hf O O Hf O O Hf Hf O Hf O O O Hf O Hf O O Hf W O W O Sn O O O O O O O O W Sn O O O O O O Sn Sn O O O W O O Sn O W O O O O O O Sn O W O", "tags": "010010000000111110100001100110100011110101010110101010110010011000011110111212122212222222211122112221121221121212111212122211122111212111121221111111111111111111111111111111111111111111", "positions_angstrom": [[1.001, 0.464, 6.434], [0.69, 9.406, 10.331], [0.733, 9.462, 5.807], [10.414, 1.648, 6.093], [2.678, 9.072, 11.992], [9.079, 9.995, 8.771], [3.467, 5.588, 7.646], [7.79, 6.24, 5.446], [2.524, 7.428, 5.821], [0.857, 7.606, 7.759], [3.625, 1.691, 6.898], [9.263, 5.832, 6.029], [10.063, 1.958, 14.268], [4.056, 9.924, 12.098], [6.92, 5.283, 14.638], [7.405, 3.254, 15.721], [9.394, 5.681, 12.189], [1.061, 4.887, 7.996], [10.417, 1.323, 10.18], [0.24, 6.236, 8.389], [2.949, 3.075, 7.384], [9.174, 3.035, 8.126], [0.988, 7.881, 6.156], [8.468, 4.421, 11.751], [9.744, 0.565, 13.551], [4.939, 6.402, 5.498], [7.831, 2.153, 6.068], [9.182, 1.851, 11.079], [0.228, 6.327, 9.998], [4.55, 7.909, 7.578], [4.928, 2.33, 9.988], [6.599, 3.22, 8.126], [0.977, 0.293, 8.04], [2.572, 4.368, 8.259], [6.539, 3.696, 14.245], [0.045, 10.476, 9.319], [0.317, 6.219, 11.646], [7.485, 9.085, 10.646], [10.41, 6.859, 5.436], [5.255, 8.797, 12.232], [3.802, 6.824, 6.613], [7.9, 2.098, 10.125], [9.294, 2.764, 6.502], [7.985, 4.633, 10.144], [5.089, 1.95, 6.23], [6.399, 8.083, 11.291], [4.171, 6.314, 12.994], [7.906, 3.385, 9.103], [0.532, 10.258, 12.951], [3.947, 0.714, 8.131], [3.714, 1.368, 16.528], [9.305, 6.053, 7.653], [9.636, 3.276, 11.653], [6.349, 5.993, 7.608], [1.661, 5.385, 12.078], [4.104, 3.53, 10.708], [7.565, 9.588, 9.102], [6.233, 4.165, 5.671], [2.78, 3.942, 9.778], [6.339, 5.727, 6.001], [6.504, 0.295, 8.876], [5.0, 0.823, 9.388], [1.062, 9.156, 11.9], [2.498, 0.951, 5.986], [7.126, 8.416, 8.083], [6.422, 2.822, 6.539], [9.533, 4.225, 5.776], [8.802, 0.819, 12.248], [6.955, 6.965, 12.262], [4.893, 4.918, 10.737], [4.397, 10.442, 10.592], [5.906, 7.376, 8.313], [0.113, 5.501, 21.045], [8.641, 3.048, 22.531], [3.721, 8.395, 20.686], [8.884, 6.98, 26.135], [2.06, 7.94, 22.341], [1.88, 8.234, 24.551], [8.042, 3.933, 18.469], [1.883, 0.26, 24.745], [3.633, 9.647, 25.034], [5.382, 8.235, 24.553], [7.437, 5.226, 20.154], [0.136, 5.83, 26.558], [3.632, 3.024, 26.506], [8.883, 5.508, 24.749], [0.133, 8.27, 26.507], [5.381, 2.984, 24.549], [7.129, 3.022, 26.505], [7.132, 8.273, 26.51], [3.634, 0.584, 26.559], [4.21, 1.813, 19.959], [1.174, 3.69, 20.657], [5.929, 6.463, 21.209], [3.633, 4.395, 25.034], [0.133, 9.645, 25.037], [10.384, 5.243, 19.056], [9.229, 9.649, 20.989], [0.133, 3.022, 26.504], [7.132, 0.583, 26.564], [1.883, 2.985, 24.549], [6.718, 6.264, 18.482], [0.104, 4.223, 22.901], [3.634, 5.833, 26.562], [3.285, 9.077, 15.997], [8.882, 8.235, 24.553], [5.385, 0.259, 24.745], [3.622, 3.088, 18.451], [5.635, 2.963, 17.692], [5.382, 5.509, 24.746], [1.254, 0.552, 15.891], [7.132, 9.645, 25.039], [3.443, 3.955, 22.708], [1.884, 6.98, 26.133], [5.238, 8.279, 22.24], [6.188, 8.914, 17.346], [6.246, 1.639, 20.575], [8.882, 0.258, 24.75], [3.553, 9.424, 22.899], [5.383, 1.73, 26.133], [8.733, 6.571, 21.065], [8.883, 1.731, 26.134], [5.382, 6.98, 26.135], [7.131, 5.834, 26.559], [1.572, 6.84, 17.554], [10.277, 3.294, 18.953], [7.341, 4.407, 22.97], [0.133, 0.583, 26.56], [1.884, 1.732, 26.132], [0.258, 6.947, 22.601], [7.49, 1.568, 22.056], [1.692, 2.926, 22.405], [7.131, 4.396, 25.034], [2.304, 3.03, 14.674], [0.134, 4.396, 25.034], [5.456, 10.299, 21.209], [6.074, 3.793, 20.683], [0.217, 9.462, 22.937], [9.05, 8.156, 22.399], [1.886, 5.51, 24.743], [3.522, 10.483, 20.719], [3.629, 8.274, 26.504], [8.882, 2.984, 24.551], [2.29, 8.097, 19.117], [2.554, 10.3, 16.937], [6.095, 2.05, 14.094], [0.154, 0.248, 21.272], [1.62, 2.738, 17.983], [0.594, 2.425, 15.886], [4.756, 3.996, 14.469], [10.342, 1.599, 22.513], [4.038, 7.3, 18.397], [3.394, 10.094, 18.713], [6.664, 8.514, 14.76], [3.296, 4.615, 16.996], [0.398, 4.461, 16.213], [7.311, 3.846, 12.717], [7.702, 9.572, 15.849], [3.017, 4.643, 13.476], [1.502, 9.432, 20.71], [3.684, 4.605, 19.674], [3.706, 6.712, 22.589], [9.53, 2.346, 17.242], [5.11, 6.687, 15.927], [2.227, 6.045, 14.831], [3.584, 6.515, 10.908], [5.912, 6.78, 13.972], [1.263, 9.344, 17.881], [8.761, 8.666, 16.82], [3.534, 3.153, 12.18], [5.567, 7.28, 17.529], [1.636, 6.801, 20.539], [9.016, 3.91, 20.733], [4.157, 1.964, 14.547], [3.901, 0.41, 13.331], [7.383, 2.555, 17.401], [5.664, 7.404, 9.941], [0.461, 7.71, 12.254], [7.35, 1.429, 19.012], [10.39, 1.312, 19.88], [8.892, 10.088, 14.534], [7.145, 8.759, 22.791], [4.464, 5.088, 21.426], [7.334, 0.727, 16.539], [1.856, 5.486, 16.471], [2.1, 1.098, 21.679]]}, "structure_after_r2SCAN": {"cell_angstrom": [10.5, 10.5, 32.0], "elements": "Si O O O O O O O O O Si Si O Si O O O O O Si O O Si Si Si O O Si O O O O O Si Si Si Si O O O Si O Si O O Si O Si O O O O O O O Si Si O O Si O Si Si O O Si O O O O O Si Hf Hf O Hf Hf O O O Hf O Hf O O O O O O O O O O O Hf Hf O O O O O O O O O O O Hf O O O Hf O Hf Hf O Hf O O Hf O Hf Hf O O Hf O O Hf O O Hf Hf O Hf O O O Hf O Hf O O Hf W O W O Sn O O O O O O O O W Sn O O O O O O Sn Sn O O O W O O Sn O W O O O O O O Sn O W O", "tags": "010010000000111110100001100110100011110101010110101010110010011000011110111212122212222222211122112221121221121212111212122211122111212111121221111111111111111111111111111111111111111111", "positions_angstrom": [[1.001, 0.464, 6.434], [0.824, 9.302, 10.18], [0.733, 9.462, 5.807], [10.414, 1.648, 6.093], [2.86, 8.667, 11.751], [9.079, 9.995, 8.771], [3.467, 5.588, 7.646], [7.79, 6.24, 5.446], [2.524, 7.428, 5.821], [0.857, 7.606, 7.759], [3.625, 1.691, 6.898], [9.263, 5.832, 6.029], [10.447, 1.777, 14.129], [4.194, 9.728, 11.989], [7.504, 4.931, 14.511], [7.874, 2.824, 15.462], [9.615, 5.567, 12.201], [1.061, 4.887, 7.996], [10.492, 1.246, 10.158], [0.24, 6.236, 8.389], [2.949, 3.075, 7.384], [9.174, 3.035, 8.126], [0.988, 7.881, 6.156], [8.649, 4.354, 11.679], [10.049, 0.418, 13.421], [4.939, 6.402, 5.498], [7.831, 2.153, 6.068], [9.27, 1.798, 11.046], [0.208, 6.39, 9.975], [4.55, 7.909, 7.578], [4.883, 2.35, 10.031], [6.599, 3.22, 8.126], [0.977, 0.293, 8.04], [2.572, 4.368, 8.259], [6.946, 3.352, 14.135], [0.069, 10.422, 9.285], [0.416, 6.282, 11.583], [7.504, 9.016, 10.631], [10.41, 6.859, 5.436], [5.28, 8.495, 12.159], [3.802, 6.824, 6.613], [7.956, 2.09, 10.133], [9.294, 2.764, 6.502], [8.077, 4.641, 10.121], [5.089, 1.95, 6.23], [6.508, 7.908, 11.222], [4.512, 6.085, 13.298], [7.906, 3.385, 9.103], [0.889, 10.262, 12.705], [3.947, 0.714, 8.131], [4.304, 0.94, 16.439], [9.305, 6.053, 7.653], [9.81, 3.221, 11.546], [6.349, 5.993, 7.608], [1.984, 5.77, 11.854], [4.04, 3.596, 10.69], [7.565, 9.588, 9.102], [6.233, 4.165, 5.671], [2.708, 3.891, 9.777], [6.339, 5.727, 6.001], [6.504, 0.295, 8.876], [5.008, 0.847, 9.378], [1.184, 9.055, 11.73], [2.498, 0.951, 5.986], [7.126, 8.416, 8.083], [6.422, 2.822, 6.539], [9.533, 4.225, 5.776], [8.993, 0.72, 12.208], [7.094, 6.736, 12.094], [4.741, 5.091, 10.59], [4.483, 10.343, 10.542], [5.906, 7.376, 8.313], [0.79, 5.034, 20.74], [9.348, 2.609, 22.198], [4.331, 7.932, 20.387], [9.515, 6.499, 25.795], [2.686, 7.462, 22.05], [2.511, 7.754, 24.211], [8.593, 3.594, 18.167], [2.514, -0.221, 24.406], [4.264, 9.166, 24.694], [6.014, 7.754, 24.213], [7.997, 4.776, 20.028], [0.767, 5.35, 26.219], [4.264, 2.543, 26.166], [9.514, 5.027, 24.409], [0.764, 7.789, 26.168], [6.012, 2.503, 24.209], [7.76, 2.542, 26.165], [7.763, 7.792, 26.17], [4.265, 0.102, 26.219], [4.754, 1.366, 19.698], [1.79, 3.168, 20.324], [6.554, 6.013, 20.994], [4.264, 3.914, 24.694], [0.764, 9.164, 24.697], [11.391, 4.626, 18.506], [9.842, 9.156, 20.68], [0.765, 2.541, 26.164], [7.763, 0.102, 26.224], [2.514, 2.504, 24.21], [7.189, 5.809, 18.359], [0.752, 3.752, 22.533], [4.265, 5.352, 26.222], [3.711, 8.607, 15.83], [9.513, 7.754, 24.213], [6.016, -0.222, 24.405], [4.143, 2.649, 18.252], [6.114, 2.653, 17.449], [6.013, 5.028, 24.406], [1.846, 0.155, 15.497], [7.764, 9.164, 24.699], [4.061, 3.466, 22.402], [2.516, 6.499, 25.793], [5.865, 7.829, 21.955], [6.697, 8.45, 17.147], [6.802, 1.208, 20.371], [9.513, -0.222, 24.41], [4.153, 8.962, 22.568], [6.015, 1.249, 25.793], [9.444, 6.102, 20.656], [9.514, 1.25, 25.794], [6.014, 6.499, 25.795], [7.762, 5.353, 26.219], [1.735, 6.715, 17.385], [10.806, 2.69, 18.664], [8.068, 4.023, 22.521], [0.765, 0.102, 26.22], [2.515, 1.251, 25.793], [0.894, 6.41, 22.273], [8.192, 1.137, 21.697], [2.333, 2.428, 22.093], [7.763, 3.915, 24.694], [2.82, 2.592, 14.668], [0.765, 3.915, 24.694], [6.061, 9.869, 20.961], [6.62, 3.32, 20.445], [0.835, 8.947, 22.605], [9.68, 7.651, 22.082], [2.517, 5.029, 24.403], [4.125, 10.004, 20.454], [4.26, 7.793, 26.165], [9.513, 2.503, 24.211], [2.787, 7.75, 18.831], [3.016, 9.908, 16.704], [6.426, 1.72, 13.807], [0.75, -0.242, 21.017], [2.097, 2.071, 17.696], [1.068, 1.964, 15.741], [5.268, 3.655, 14.566], [10.974, 1.102, 22.257], [4.459, 6.802, 18.146], [3.944, 9.62, 18.441], [7.178, 8.207, 14.55], [3.43, 4.272, 17.025], [0.575, 3.877, 16.145], [7.473, 3.66, 12.539], [8.163, 9.266, 15.722], [3.467, 4.358, 13.916], [2.09, 8.956, 20.437], [4.282, 4.18, 19.422], [4.302, 6.227, 22.295], [9.92, 1.702, 17.058], [5.627, 6.188, 15.825], [2.258, 5.477, 14.972], [3.77, 6.562, 11.539], [6.484, 6.456, 13.989], [1.703, 9.163, 17.694], [9.285, 8.534, 16.757], [3.651, 3.316, 12.218], [6.05, 6.834, 17.424], [2.242, 6.339, 20.202], [9.708, 3.495, 20.342], [4.617, 1.558, 14.567], [4.032, 0.151, 13.23], [7.874, 2.204, 17.21], [5.582, 7.388, 9.933], [0.408, 7.761, 12.224], [7.829, 1.07, 18.732], [10.945, 0.834, 19.632], [9.353, 9.83, 14.386], [7.787, 8.255, 22.421], [5.056, 4.644, 21.165], [7.577, 0.36, 16.273], [1.857, 5.038, 16.766], [2.681, 0.6, 21.38]]}, "run_times": ["melt and quench of 2 cells with the learned potential PET-MAD, 64 runs (186 atoms): 2,515 to 9,291 s each on 4 vCPUs (AMD EPYC, Intel Xeon).", "r²SCAN relaxation, 127 runs (186 atoms): 167 to 864 s each on 16 vCPUs (AMD EPYC, Intel Xeon).", "HSE06 single point, 4 runs (186 atoms): 613 to 890 s each on 16 vCPUs (AMD EPYC)."]}